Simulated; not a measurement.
{"formula": "HoPdBi", "space_group": "F-43m", "property": "optical response and colour of a metal", "method": {"name": "r²SCAN", "program": "our DFT code", "known_error": "In our tests on 21 metals, its reflectance near 633 nm missed the measured one by 4 percentage points in the median, but by 19 to 28 in copper, TiN and AuAl₂, and in an earlier test by 38 in VN."}, "notes": ["The spectrum is that of independent particles, without local fields or spin–orbit coupling. The free electrons' damping isn't calculated, but taken as 0.1 eV. The transitions between bands are smeared by 0.1 eV, and their lifetimes, which would smooth peaks and dips, are left out.", "A reflectance is a flat surface's at normal incidence, and the colour is that of its mirror reflection in daylight. They and ε are means over polarisations. The film is free-standing and has that mean ε, and the sunlight is AM1.5G. The sphere is far smaller than the wavelength, and a value for a range is a mean over photon energy.", "The 4f electrons of Ho are held in the core, so every transition from or to them is missing.", "The remaining notes are on the crystal's structure and ground state.", "Ho is calculated as trivalent, with its 4f electrons held in the core, so their moment and levels are left out. Its PAW file is pslibrary's, regenerated with an added f projector that was set by agreement with VASP.", "The ground state's values with spin–orbit coupling are our DFT code's without it, plus the changes that VASP finds in r²SCAN, since our DFT code can't add it with our PAW files that hold 4f electrons in the core."], "caution": "Some of these results are doubtful; see the notes after them.", "structure": {"cell": {"a": 6.65}, "sites": [["Ho", "4a", 0, 0, 0], ["Pd", "4c", 0.25, 0.25, 0.25], ["Bi", "4b", 0.5, 0.5, 0.5]], "relaxed_in": "r²SCAN", "starting_structure": "a calculated one from the Materials Project"}, "values": {"unscreened_plasma_energy_of_free_electrons_eV": null, "lowest_plasmon_eV": null, "interband_onset_eV": null, "reflectance_percent": {"450 nm": 47, "550 nm": 48, "633 nm": 46, "650 nm": 46}, "permittivity_at_633_nm": {"ε1": 17, "ε2": 16}, "interband_ε2": {"0.5 eV": 7.1, "0.75 eV": 7.5, "1 eV": 7.6, "1.25 eV": 8.7, "1.5 eV": 13, "2 eV": 17, "3 eV": 15, "5 eV": 11}, "colour_CIELAB": {"L*": 74, "a*": -1, "b*": 1, "C*": 1}, "sunlight_absorbed_by_an_opaque_piece_percent": 55, "daylight_through_a_10_nm_film_percent": 23, "absorption_of_a_small_sphere_in_water_um2_per_um3": {"400 to 700 nm": 10, "700 to 1350 nm": 2.3}, "mean_interband_ε2_from_800_to_2500_nm": 8.7}, "ground_state": {"method": "r²SCAN", "program": "our DFT code", "energy_above_hull_meV_per_atom": 0, "magnetic_order_without_4f_moments": "none"}, "notes_on_the_results": {"notes": ["In this method it is a semimetal, whose few free carriers depend on how the Fermi level is smeared. Their plasma energy comes out about 0.2 eV, which is too rough to count as a value, and the plasmon gets none either.", "Up to 8 eV, the mean ε₂ of the transitions between bands has local peaks of 19 at 2.3 eV, 15 at 4.2 eV and 9.9 at 6.2 eV. It is already over 1 at 0.3 eV, the lowest energy that is looked at, so no onset is given.", "Between 0.5 and 5 eV, a small sphere of it in water absorbs with its most prominent peak at 4.76 eV, where its cross-section for each volume is 52 μm² per μm³ and ε is −1.1 + 9.2i. The sphere's plasmon needs ε₁ near −3.5 and a small ε₂.", "The remaining notes are on the crystal's structure and ground state.", "The ground state's bands, in r²SCAN, touch or overlap only slightly, and that functional can close a real gap."]}, "run_times": {"this_property": ["Our DFT code, r²SCAN single point with independent-particle optics (3 atoms, 9×9×9 k-mesh, 32 empty bands): 1.9 min on 4 vCPUs (AMD EPYC)."]}}